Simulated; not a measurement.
{"formula": "B2CS", "space_group": "I-42d", "property": "phonon spectrum", "method": {"name": "harmonic phonons by finite displacements in r²SCAN", "program": "The DFT code for the forces and phonopy 4.13 for the interpolation, with our own scripts for the force constants and sums", "known_error": "In our tests of r²SCAN on insulators without moments, the highest optical frequency at Γ, without any longitudinal shift, was typically 1.3% from the measured one (91 crystals) and the entropy at 298 K 1.2% (62), with nine in ten within about 6 and 4%, but one soft polar mode was 30% too low."}, "notes": ["The force constants are from frozen waves at 13 distinct wavevectors, on a superlattice that is at least 16 Å across.", "The LO–TO splitting is from Born charges and ε∞ found by perturbation theory with r²SCAN.", "The optical frequencies at Γ are without the shift of the longitudinal modes.", "The sums over the modes are given whether or not the crystal survives to each temperature, and leave out anharmonicity and thermal expansion.", "An instability between the calculated wavevectors could be missed, as could a weak one to a uniform strain.", "The Debye temperature is that of a Debye spectrum with the same mean frequency, and can lie far from the usual one, which rests on the sound waves.", "The dispersion's lines are in the reciprocal axes of the conventional cell, and run from Γ up to the wave that doubles the primitive cell. A point with * is interpolated, which is least sure for the lowest branches, and can make a real mode imaginary. At ζ = 0 the longitudinal modes have their shift for that direction.", "Wavevectors q are in the reciprocal axes of the conventional cell.", "The remaining notes are on the crystal's structure and ground state.", "The gap in r²SCAN is typically 20 to 30% too narrow, by our tests."], "structure": {"cell": {"a": 4.149, "c": 8.201}, "sites": [["B", "8d", 0.1853, 0.25, 0.125], ["C", "4a", 0, 0, 0], ["S", "4b", 0, 0, 0.5]], "relaxed_in": "r²SCAN", "starting_structure": "a calculated one from the Alexandria database"}, "values": {"has_imaginary_modes": false, "highest_frequency_cm-1": 1064, "optical_frequencies_at_gamma_cm-1": [404, 404, 470, 518, 549, 549, 609, 609, 651, 651, 690, 719, 729, 740, 810, 810, 864, 930, 967, 967, 1012], "highest_longitudinal_frequency_at_gamma_cm-1": 1064, "frequencies_at_zone_boundary_cm-1": {"q = (1/2, 1/2, 0)": [300, 300, 312, 312, 363, 363, 475, 475, 546, 546, 618, 618, 702, 702, 719, 719, 831, 831, 885, 885, 945, 945, 993, 993], "q = (0, 0, 1)": [304, 304, 314, 314, 395, 395, 470, 470, 539, 539, 628, 628, 632, 632, 683, 683, 870, 870, 878, 878, 921, 921, 1041, 1041], "q = (1/2, 0, 1/2)": [305, 333, 341, 366, 374, 417, 481, 516, 526, 533, 587, 633, 668, 695, 708, 724, 778, 802, 866, 869, 949, 960, 972, 994]}, "dispersion_cm-1": {"(ζ, 0, 0)": {"ζ = 0": [0, 0, 0, 404, 404, 470, 518, 549, 550, 609, 612, 651, 658, 690, 719, 729, 740, 810, 824, 864, 930, 967, 1012, 1031], "ζ = 1/4*": [169, 174, 241, 398, 414, 425, 484, 531, 541, 595, 603, 648, 654, 703, 730, 732, 757, 824, 836, 882, 888, 959, 995, 1025], "ζ = 1/2": [296, 305, 341, 357, 419, 436, 458, 484, 513, 584, 584, 642, 671, 687, 703, 742, 757, 777, 875, 901, 936, 942, 980, 1003], "ζ = 3/4*": [310, 320, 339, 356, 388, 423, 439, 499, 525, 561, 600, 619, 638, 660, 684, 721, 795, 813, 881, 922, 931, 947, 1008, 1010], "ζ = 1": [304, 304, 314, 314, 395, 395, 470, 470, 539, 539, 628, 628, 632, 632, 683, 683, 870, 870, 878, 878, 921, 921, 1041, 1041]}, "(ζ, ζ, 0)": {"ζ = 0": [0, 0, 0, 404, 404, 470, 518, 549, 550, 609, 612, 651, 658, 690, 719, 729, 740, 810, 824, 864, 930, 967, 1012, 1031], "ζ = 1/8*": [113, 128, 177, 396, 419, 442, 491, 530, 562, 602, 604, 641, 658, 708, 724, 741, 743, 823, 829, 866, 908, 965, 1004, 1027], "ζ = 1/4": [213, 248, 323, 371, 383, 415, 442, 468, 563, 599, 605, 647, 671, 683, 745, 753, 785, 802, 840, 878, 904, 966, 980, 1019], "ζ = 3/8*": [292, 312, 332, 348, 354, 372, 421, 460, 541, 605, 611, 630, 687, 691, 724, 737, 801, 833, 860, 893, 925, 958, 978, 1005], "ζ = 1/2": [300, 300, 312, 312, 363, 363, 475, 475, 546, 546, 618, 618, 702, 702, 719, 719, 831, 831, 885, 885, 945, 945, 993, 993]}, "(0, 0, ζ)": {"ζ = 0": [0, 0, 0, 404, 404, 470, 519, 549, 549, 609, 609, 651, 651, 690, 719, 729, 760, 810, 810, 864, 930, 967, 967, 1064], "ζ = 1/4*": [91, 91, 127, 397, 397, 463, 509, 547, 547, 596, 596, 658, 658, 682, 689, 763, 782, 817, 817, 828, 958, 963, 963, 1063], "ζ = 1/2": [176, 176, 247, 377, 377, 443, 491, 523, 523, 594, 594, 655, 659, 659, 675, 758, 816, 825, 837, 837, 950, 950, 995, 1059], "ζ = 3/4*": [250, 250, 345, 350, 350, 420, 487, 487, 491, 607, 610, 610, 648, 648, 674, 708, 852, 860, 863, 863, 933, 933, 1023, 1052], "ζ = 1": [304, 304, 314, 314, 395, 395, 470, 470, 539, 539, 628, 628, 632, 632, 683, 683, 870, 870, 878, 878, 921, 921, 1041, 1041]}}, "density_of_states": {"bin_width_cm-1": 100, "percent_of_modes": [0, 1, 5, 15, 11, 11, 16, 13, 10, 15, 3]}, "mean_frequency_cm-1": 639, "mean_frequency_by_element_cm-1": {"B": 688, "C": 765, "S": 415}, "debye_temperature_of_the_mean_frequency_K": 1226, "widest_gap_cm-1": 0, "zero_point_energy_meV_per_atom": 118.9, "vibrational_free_energy_meV_per_atom": {"50 K": 119, "100 K": 119, "200 K": 117, "298 K": 112, "600 K": 71, "1000 K": -32}, "vibrational_entropy_J_per_K_mol_atoms": {"50 K": 0.0, "100 K": 0.5, "200 K": 3.2, "298 K": 7.1, "600 K": 18.8, "1000 K": 29.9}, "isochoric_heat_capacity_J_per_K_mol_atoms": {"50 K": 0.1, "100 K": 1.5, "200 K": 7.2, "298 K": 12.4, "600 K": 20.3, "1000 K": 23.1}, "isochoric_specific_heat_at_298_K_J_per_g_K": 0.757, "mean_on_site_force_constant_N_per_m": {"B": 325, "C": 450, "S": 359}, "rms_displacement_along_one_axis_at_298_K_Å": {"B": 0.057, "C": 0.052, "S": 0.047}, "rms_displacement_along_one_axis_at_0_K_Å": {"B": 0.051, "C": 0.046, "S": 0.038}, "rms_displacement_by_axis_at_298_K_Å": {"B": {"c": 0.056, "perpendicular to c": 0.057}, "C": {"c": 0.052, "perpendicular to c": 0.052}, "S": {"c": 0.047, "perpendicular to c": 0.048}}}, "ground_state": {"method": "r²SCAN", "program": "dft", "energy_above_hull_meV_per_atom": 75, "magnetic_order": "none"}, "notes_on_the_results": {"notes": ["The zone's boundary is listed only where a wave doubles the cell. The softest mode there has 74% of its kinetic energy on S and 19% on B. S moves furthest.", "The spectrum has no gap wider than 6 cm⁻¹."]}, "run_times": {"this_property": ["r²SCAN single point, 9 runs (8 atoms, 8×8×8 k-mesh): 7 to 17 s each on 4 vCPUs (AMD EPYC), summing to 2.0 min.", "r²SCAN single point, 108 runs: from 7 s (16 atoms, 256 k-points) to 23 s (32 atoms, 128 k-points) on 16 vCPUs (AMD EPYC), summing to 27 min.", "r²SCAN DFPT permittivity and Born charges with their ground state (8 atoms, 200 k-points, 11×11×11 k-mesh for the density and further k-points of its own for the field's response): 34 s on 4 vCPUs (AMD EPYC).", "phonopy, phonon spectrum and thermal properties from given force constants (8 atoms): 4 s on 4 vCPUs (AMD EPYC).", "phonopy, phonon density of states from given force constants (8 atoms): 3 s on 4 vCPUs (AMD EPYC).", "phonopy, phonon dispersion from given force constants (8 atoms): 2 s on 4 vCPUs (AMD EPYC).", "Together these used 7.5 vCPU-hours."]}}